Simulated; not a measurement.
{"formula": "CeC2", "space_group": "I4/mmm", "property": "a structure, formation energy and energy above competing phases from up to four learned potentials", "method": {"name": "a look by learned potentials, starting from the crystal as relaxed in r²SCAN", "program": "UPET 0.3.1; MACE 0.3.16; ASE 3.30", "run_in": "the learned potential PET-OMATPES", "as_run": ["Learned potentials relaxed the crystal again, with its symmetry kept, so the structure and all values here come from their relaxations and not from DFT's. They give no moments and no gap. This is PET-OMATPES's structure."], "in_general": "Up to four learned potentials, and not DFT, relax the crystal, its elements and its likeliest competing phases: PET-MAD 1.6 and PET-OMATPES, which learned r²SCAN, and PET-OMat and MACE-MPA-0, which learned PBE. The first that suits it gives the values. None has dispersion or tells magnetic orders apart. For nine in ten dense, nonmagnetic crystals, volume was within 1% of r²SCAN's, and energy above competing phases within 25 meV per atom. ASE relaxes each structure, and our own scripts compare their energies. A gas is taken as a solid, with a fixed correction to r²SCAN's gas in the potentials that learned that functional."}, "notes": ["potential | learned from | space group | volume (Å³ per atom) | formation energy (eV per atom) | height above the lowest mixture (meV per atom) | height above the formula's lowest other listed structure (meV per atom)", "PET-MAD is left out, since it didn't learn Ce soundly.", "Fixed settings of the potentials' relaxations of a crystal and its competing phases, unless a run says otherwise: BFGS moves the atoms and the cell together, in steps of up to 0.15 Å, until the forces are under 0.003 eV/Å or ten energies in a row lie within 0.04 meV per atom. It stops after 300 steps, or fewer in a cell of over 20 atoms, and has then settled only if its energy moved by under 2 meV per atom in the last fifth of those steps."], "values": {"volume_in_a_learned_potential_at_its_own_relaxed_structure_in_Å³_per_atom": 15.65, "formation_energy_in_a_learned_potential_at_its_own_relaxed_structures_in_eV_per_atom": -0.319, "energy_above_competing_phases_in_a_learned_potential_at_its_own_relaxed_structures_in_meV_per_atom": 6}, "structure": {"cell": {"a": 3.812, "c": 6.394}, "sites": [["Ce", "2a", 0, 0, 0], ["C", "4e", 0, 0, 0.3984]], "relaxed_in": "r²SCAN", "starting_structure": "a measured one from the Crystallography Open Database"}, "notes_on_the_results": {"notes": ["Learned potentials relaxed the crystal again, with its symmetry kept, so the structure and all values here come from their relaxations and not from DFT's. They give no moments and no gap. This is PET-OMATPES's structure.", "Relaxed CeC₂: space group I4/mmm, 3 atoms in the primitive cell, 15.65 Å³ per atom, 5.80 g/cm³", "{\"group\": \"I4/mmm\", \"cell\": {\"a\": 3.831, \"c\": 6.398}, \"sites\": [[\"Ce\", \"2a\", 0, 0, 0], [\"C\", \"4e\", 0, 0, 0.3987]]}", "Neighbours: Ce has 10 C (2 at 2.55 and 8 at 2.79 Å) and 4 Ce at 3.83 Å. C has 1 C at 1.30 Å and 5 Ce (1 at 2.55 and 4 at 2.79 Å).", "PET-OMATPES | r²SCAN | I4/mmm | 15.65 | −0.319 | −8 | 6", "PET-OMat | PBE | I4/mmm | 14.90 | −0.178 | 53 | 5", "MACE-MPA-0 | PBE | I4/mmm | 14.91 | −0.148 | 61 | −2", "Each potential's energies are on its own scale. It relaxed the elements too, and the listed phases that were likeliest to compete: 3 compounds of other formulas and one other structure of this formula. In PET-OMATPES the energy above these competing phases is 6 meV per atom, which is the height above the lowest other listed structure.", "In each potential, the lowest mixture is 83% Ce₂C₃ (from the Materials Project, space group I-43d) and 17% elemental C (space group P6_3/mmc), by atoms. In each potential, the formula's lowest other listed structure is CeC₂ (structure by analogy, space group C2/c).", "Relaxing the crystal took 11 steps in PET-OMATPES (from PET-OMat's result), 11 steps in PET-OMat and 12 steps in MACE-MPA-0."]}, "run_times": {"this_calculation": ["The learned potentials MACE-MPA-0, PET-OMat and PET-OMATPES, relaxation in each, 8 runs: from 12 s (1 atom) to 70 s (44 atoms) on 4 vCPUs (AMD EPYC), summing to 4.0 min.", "The learned potentials MACE-MPA-0, PET-MAD, PET-OMat and PET-OMATPES, relaxation in each (4 atoms): 24 s on 4 vCPUs (AMD EPYC).", "Together these used 17 vCPU-minutes."]}}